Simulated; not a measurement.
{"formula": "ScZr2NbC4", "space_group": "P2/m", "property": "band gap", "method": {"name": "HSE06, without phonons or spin–orbit coupling", "program": "dft", "known_error": "In our tests HSE06 closed several narrow gaps, of up to 0.3 eV, and an optical one of 0.75 eV. A zero can also be false where the real crystal has a lower symmetry."}, "structure": {"cell": {"a": 5.65, "b": 3.275, "c": 5.675, "beta": 109.22}, "sites": [["Sc", "1a", 0, 0, 0], ["Zr", "1e", 0.5, 0.5, 0], ["Zr", "1g", 0.5, 0, 0.5], ["Nb", "1f", 0, 0.5, 0.5], ["C", "2m", 0.2416, 0, 0.7419], ["C", "2n", 0.2461, 0.5, 0.2573]], "relaxed_in": "r²SCAN", "starting_structure": "a calculated one from the Alexandria database"}, "values": {"band_gap_eV": 0.0}, "ground_state": {"method": "r²SCAN", "program": "dft", "energy_above_hull_meV_per_atom": 24, "band_gap_eV": 0.0, "magnetic_order": "none"}, "run_times": {"this_property": ["HSE06 single point with band energies (8 atoms, 128 k-points, bands at 4 k-points): 17 s on 16 vCPUs (AMD EPYC)."]}}